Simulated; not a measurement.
{"formula": "ZrAgInGa", "space_group": "Pmmm", "property": "relaxed structure and formation energy", "method": {"name": "r²SCAN", "program": "dft", "known_error": "On alloys and other crystals with few anions or none in our tests, it missed measured formation enthalpies by 0.05 eV per atom and volumes by 1.5% on average. Its competing phases and elements may have used any of our builds. Put on one zero, their energies agreed within 0.13 meV per atom in nine of ten, but about one magnetic run in fifty ended in another state."}, "notes": ["A learned potential took the relaxation's first steps, and DFT finished it. No distortion of lower symmetry was looked for, except any that an order of spins or orbitals brings, so the crystal may be unstable against one.", "The hull is built from a list of measured and predicted phases of these elements, in the same method. Most of those were relaxed by a learned potential and then loosely by DFT, which in a few left the potential's cell as it was.", "In our tests the cohesive energies of 22 transition metals missed by 0.4 eV per atom on average, and a compound carries its elements' errors in proportion.", "The states at the Fermi level are averaged over about 0.1 eV.", "Our list of phases has no other structure of this formula, so none was compared."], "structure": {"cell": {"a": 4.115, "b": 4.158, "c": 4.478}, "sites": [["Zr", "1a", 0, 0, 0], ["Ag", "1g", 0, 0.5, 0.5], ["In", "1d", 0.5, 0, 0.5], ["Ga", "1f", 0.5, 0.5, 0]], "relaxed_in": "r²SCAN", "before_relaxation": {"source": "a calculated one from the Alexandria database", "space_group": "Pmmm", "cell": {"a": 4.146, "b": 4.206, "c": 4.493}, "sites": [["Zr", "1a", 0, 0, 0], ["Ag", "1g", 0, 0.5, 0.5], ["In", "1d", 0.5, 0, 0.5], ["Ga", "1f", 0.5, 0.5, 0]]}}, "values": {"formation_energy_eV_per_atom": -0.35, "energy_above_hull_meV_per_atom": 61, "cohesive_energy_eV_per_atom": 3.8, "band_gap_eV": 0.0, "states_at_fermi_level_per_eV_per_atom": 0.31, "unenhanced_sommerfeld_coefficient_mJ_per_K2_per_mol_of_atoms": 0.74, "density_g_per_cm3": 8.31, "volume_Å3_per_atom": 19.16, "magnetic_order": "none", "dimensions_of_bonding": 3, "is_polar": false, "nearest_neighbours_Å": {"Ag–In": 2.93, "Zr–Ga": 2.93}, "neighbours": {"Zr": "4 Ga at 2.93 Å, 4 In at 3.04 Å and 4 Ag at 3.06 Å [cuboctahedron]", "Ag": "4 In at 2.93 Å, 4 Ga at 3.04 Å and 4 Zr at 3.06 Å [cuboctahedron]", "In": "4 Ag at 2.93 Å, 4 Zr at 3.04 Å and 4 Ga at 3.06 Å [cuboctahedron]", "Ga": "4 Zr at 2.93 Å, 4 Ag at 3.04 Å and 4 In at 3.06 Å [cuboctahedron]"}, "lowest_mixture_of_other_formulas": [{"formula": "Zr2Ga3", "space_group": "Fdd2", "share_of_atoms": 0.357, "formation_energy_eV_per_atom": -0.686, "structure_is_from": "the Materials Project"}, {"formula": "Ag3In", "space_group": "Pmmn", "share_of_atoms": 0.286, "formation_energy_eV_per_atom": -0.054, "structure_is_by_analogy": true}, {"formula": "Zr2AgIn5", "space_group": "Pbam", "share_of_atoms": 0.286, "formation_energy_eV_per_atom": -0.345, "structure_is_by_analogy": true}, {"formula": "ZrGa", "space_group": "I4_1/amd", "share_of_atoms": 0.071, "formation_energy_eV_per_atom": -0.724, "structure_is_from": "the Materials Project"}], "energy_above_that_mixture_meV_per_atom": 61}, "notes_on_the_results": {"notes": ["The formation energy is relative to ω-Zr (lower in r²SCAN than its usual form), fcc Ag, tetragonal In and α-Ga.", "No lower state came from starting with parallel or opposed spins."]}, "run_times": {"relaxation_and_ground_state": ["The learned potential PET-MAD, first guess at the structure, which DFT may not use (4 atoms): 9 s on 4 vCPUs (AMD EPYC).", "r²SCAN single point, 10 runs: from 7 s (4 atoms, 400 k-points, light settings) to 18 s (8 atoms, 216 k-points, spin-polarised, light settings) on 4 vCPUs (AMD EPYC), summing to 2.0 min.", "r²SCAN relaxation (4 atoms, 490 k-points, 5 steps): 15 s on 4 vCPUs (AMD EPYC).", "r²SCAN relaxation (4 atoms, 2,560 k-points, 5 steps): 19 s on 16 vCPUs (AMD EPYC).", "r²SCAN single point with band energies (4 atoms, 588 k-points, bands at 452 k-points): 16 s on 4 vCPUs (AMD EPYC).", "Together these used 16 vCPU-minutes."]}}